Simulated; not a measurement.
{"formula": "Ba3TmRu2O9", "space_group": "P6_3/mmc", "property": "orbital make-up of the electronic states", "method": {"name": "r²SCAN, with Löwdin's projections of the states", "program": "our DFT code", "known_error": "In our tests on 61 crystals, our DFT code and VASP agreed within 0.05 eV on a centre and 1 point on a share nine times in ten, but another choice of orbitals often changes a share by 10 to 60% of itself, and typically moves a centre by 0.1 eV, or by 0.3 for an early metal's d and 0.7 for a metal's p."}, "notes": ["Our DFT code projects the states on free atoms' orbitals, made orthogonal by Löwdin's method, and our own script averages over energy, so counts and shares are approximate.", "A shell's centre is the mean energy of the middle 80% of its filled states, over all its element's atoms, and its marks are the means around their 10% and 90% points. Its count includes its share of the bonds, so a formally empty shell has one too.", "What a shell has below the lowest energy that is counted, as in the 2s bands of N, O and F, is left out, so its count can be short.", "Energies are from the valence-band top, and states are counted down to −12 eV, or −17 for Ba 5p. A shell may have gaps between its marks, so its centre is a mean and needn't be a level. Weight in a distant band can pull a mark far out, and the centre too.", "The shares of the highest filled and the lowest empty state are means over any states that are degenerate with them. Those within 0.3 eV can differ, since a flatter band nearby can outweigh that state.", "The rest of the states lies in shells that aren't named, such as most elements' outer s, or in no orbital, as between the atoms. Most metals' empty p shells aren't projected on, so their neighbours' counts and shares take in part of that weight.", "The empty d shell of Ba is projected on for the shares, and not for the counts.", "The d shells of Ba and Tm are wide enough to take in part of the neighbours' states, so their weight in the filled states can be too high.", "These states are calculated without spin–orbit coupling, which would split Ba 5p.", "The remaining notes are on the crystal's structure and ground state.", "Tm is calculated as trivalent, with its 4f electrons held in the core, so their moment and levels are left out. Its PAW file is pslibrary's, regenerated with an added f projector that was set by agreement with VASP.", "Tm's empty 4f level may really lie below the conduction band, and narrow the gap.", "r²SCAN can choose the wrong magnetic order, or give one to a crystal that really has none."], "caution": "The crystal's structure or ground state is in some doubt; see the notes after the results.", "values": {"filled_shells": {"Ba 5p": {"electrons_per_atom": 5.9, "centre_eV": -12.06, "lower_mark_eV": -12.3, "upper_mark_eV": -11.2}, "Tm 5d": {"electrons_per_atom": 1.3, "centre_eV": -3.88, "lower_mark_eV": -6.1, "upper_mark_eV": -1.7}, "Ru 4d": {"electrons_per_atom": 5.7, "centre_eV": -4.4, "lower_mark_eV": -6.4, "upper_mark_eV": -0.6}, "O 2p": {"electrons_per_atom": 5.0, "centre_eV": -3.41, "lower_mark_eV": -5.8, "upper_mark_eV": -1.6}}, "shares_within_0.3_eV_of_the_valence_band_top_percent": {"Ru 4d": 55, "O 2p": 38, "Ba 5d": 3, "Tm 5d": 1, "the rest": 2}, "shares_within_0.3_eV_of_the_conduction_band_bottom_percent": {"Ru 4d": 67, "O 2p": 26, "Ba 5d": 3, "Tm 5d": 2, "the rest": 2}, "shares_of_the_highest_filled_state_percent": {"O 2p": 49, "Ru 4d": 46, "Ba 5d": 2, "Tm 5d": 1, "the rest": 2}, "shares_of_the_lowest_empty_state_percent": {"Ru 4d": 70, "O 2p": 22, "Tm 5d": 4, "Ba 5d": 2, "the rest": 1}}, "structure": {"cell": {"a": 5.886, "c": 14.348}, "sites": [["Ba", "2b", 0, 0, 0.25], ["Ba", "4f", "1/3", "2/3", 0.096], ["Tm", "2a", 0, 0, 0], ["Ru", "4f", "1/3", "2/3", 0.6609], ["O", "6h", 0.5111, 0.0222, 0.25], ["O", "12k", 0.1746, 0.3492, 0.5872]], "relaxed_in": "r²SCAN", "starting_structure": "a measured one from the Crystallography Open Database"}, "ground_state": {"method": "r²SCAN", "program": "our DFT code", "energy_above_hull_meV_per_atom": 0, "magnetic_order_without_4f_moments": "antiferromagnetic"}, "notes_on_the_results": {"notes": ["The highest energy at which Ba 5p holds most of the states is −11.75 eV, and the next band begins 5.00 eV above that.", "The remaining notes are on the crystal's structure and ground state.", "Without a U, the gap in r²SCAN of a compound with moments on an open d shell can be several times too narrow.", "The ground state leaves out spin–orbit coupling, which is strong on Ru, and can change or remove the moments, and with them the order and any gap."]}, "run_times": {"this_property": ["Our DFT code, r²SCAN single point with density of states, 2 runs (30 atoms, 108 k-points, 484-point k-mesh for the density of states, spin-polarised): 2.4 to 3.1 min each on 16 vCPUs (AMD EPYC).", "Of these, the runs added for the analysis of the shells (methods run: r²SCAN) used 38 vCPU-minutes.", "Of these, the runs added for the analysis of the band edges (methods run: r²SCAN) used 50 vCPU-minutes.", "A calculation may also rest on runs that weren't added for it."]}}